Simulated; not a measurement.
{"formula": "Li4Be3(PO4)3Cl", "space_group": "P-43n", "property": "piezoelectric response", "method": {"name": "r²SCAN, from the Berry phases and stresses of strained cells, the Born charges and the vibrations at Γ, at 0 K", "program": "dft", "known_error": "In our tests of r²SCAN on three crystals like wurtzite, d₃₃ was 2 to 20% from the measured one, and a soft crystal's coefficients, or those whose electrons' and atoms' parts largely cancel, can be much further off."}, "notes": ["The coefficients are the independent ones of one domain, in Voigt's notation, with x along a and y in the plane of a and b. e is for a held strain, and d for a free crystal. Both change sign in the inverted crystal.", "The remaining notes are on the crystal's structure and ground state.", "The gap in r²SCAN is typically 20 to 30% too narrow, by our tests."], "values": {"largest_longitudinal_e_C_per_m2": 0.12, "largest_longitudinal_d_pC_per_N": 1.1, "largest_shear_d_pC_per_N": 1.8, "size_of_hydrostatic_d_pC_per_N": 0.0, "largest_longitudinal_g_mV_m_per_N": 23.7, "largest_thickness_coupling_k2_percent": 0.2, "largest_shear_thickness_coupling_k2_percent": 0.4, "largest_clamped_film_e31f_C_per_m2": 0.1, "largest_harvesting_figure_GPa": 0.23, "e_C_per_m2": {"e14": 0.1}, "d_pC_per_N": {"d14": 1.8}, "elastic_constants_GPa": {"C11": 123, "C12": 48.1, "C44": 54.8}}, "structure": {"cell": {"a": 8.013}, "sites": [["Li", "8e", 0.1745, 0.1745, 0.1745], ["Be", "6c", 0.25, 0.5, 0], ["P", "6d", 0.25, 0, 0.5], ["O", "24i", 0.085, 0.3649, 0.6434], ["Cl", "2a", 0, 0, 0]], "relaxed_in": "r²SCAN", "starting_structure": "a measured one from the Crystallography Open Database"}, "ground_state": {"method": "r²SCAN", "program": "dft", "energy_above_hull_meV_per_atom": 0, "magnetic_order": "none"}, "notes_on_the_results": {"notes": ["The longitudinal e is largest in size along [111], at +0.12 C/m². Of that, −0.26 comes from the electrons with the atoms held, and +0.38 from the atoms' shifts, to which the vibration at 1034 cm⁻¹ (61% O and 39% P, by kinetic energy) gives +0.34.", "A plate's most nearly longitudinal thickness vibration has a coupling k² of up to 0.2%, with the plate's normal along [111]. Along it, the static permittivity with the cell held is 5.0, and the stiffness against stretching is 146 GPa. A shear thickness vibration's k² is up to 0.4%, with the normal along [110]. Its motion is along (x, y, z) = (0.00, 0.00, 1.00), with an e of 0.10 C/m² in size and a stiffness at zero field of 54.8 GPa. The static permittivity along that normal is 5.0.", "In a film that its substrate holds in the plane, the transverse coefficient e₃₁,f, which is the charge on its faces for a stretch in the plane, is up to 0.10 C/m² in size, with the film's normal along [001]. With that normal, e₃₁,f is −0.10 C/m² for a stretch along (x, y, z) = (0.71, −0.71, 0.00), against +0.10 for one across that. Of the −0.10, +0.22 comes from the electrons with the atoms held, and −0.32 from the atoms' shifts, to which the vibration at 1034 cm⁻¹ (61% O and 39% P, by kinetic energy) gives −0.29. The harvesting figure e₃₁,f²/ε is up to 0.23 GPa, with the normal along [001], where the film's relative permittivity is 5.0.", "In size, the largest longitudinal d is 1.1 pC/N, along [111]. The largest voltage coefficient g of a plate with electrodes on its faces, which is d over the free crystal's permittivity, both along its normal, is 23.7 mV m/N, along [111]. The largest shear coefficient of any cut is 1.8 pC/N in size, with the field along [001], and the shear in the plane normal to the field. The crystal isn't polar, so an equal pressure on all sides gives no polarisation."]}, "run_times": {"this_property": ["r²SCAN DFPT Γ-point phonons, permittivity and Born charges with their ground state (46 atoms, 3×3×3 k-mesh, further k-points of its own for the field's response): 65 s on 16 vCPUs (AMD EPYC).", "r²SCAN single point with Berry-phase polarisation, 3 runs (46 atoms, 3×3×3 k-mesh): 15 to 27 s each on 4 vCPUs (AMD EPYC), summing to 65 s.", "Together these used 22 vCPU-minutes."]}}